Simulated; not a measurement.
{"formula": "AgSnSb2Te4", "space_group": "P2/m", "property": "optical response and colour of a metal", "method": {"name": "r²SCAN+rVV10", "program": "dft", "known_error": "In our tests on 21 metals, its reflectance near 633 nm missed the measured one by 4 percentage points in the median, but by 19 to 28 in copper, TiN and AuAl₂, and in an earlier test by 38 in VN."}, "notes": ["The spectrum is that of independent particles, without local fields or spin–orbit coupling. The free electrons' damping isn't calculated, but taken as 0.1 eV. The transitions between bands are smeared by 0.1 eV, and their lifetimes, which would smooth peaks and dips, are left out.", "A reflectance is a flat surface's at normal incidence, and the colour is that of its mirror reflection in daylight. They and ε are means over polarisations. The film is free-standing and has that mean ε, and the sunlight is AM1.5G. The sphere is far smaller than the wavelength, and a value for a range is a mean over photon energy.", "The lowest plasmon is taken as the first energy at which ε₁ rises through zero with an ε₂ under 2, or under 5 if that zero is sharp. The strongest peak of energy loss can lie far higher. Over 8 eV ε₁ often grazes zero, so the plasmon can be many eV wide, and another zero could have counted. Its energy hasn't been tested against measurement."], "structure": {"cell": {"a": 7.538, "b": 4.385, "c": 7.536, "beta": 109.34}, "sites": [["Ag", "1a", 0, 0, 0], ["Sn", "1e", 0.5, 0.5, 0], ["Sb", "1f", 0, 0.5, 0.5], ["Sb", "1g", 0.5, 0, 0.5], ["Te", "2m", 0.2432, 0, 0.7557], ["Te", "2n", 0.243, 0.5, 0.2434]], "relaxed_in": "r²SCAN+rVV10", "starting_structure": "a calculated one from the Alexandria database"}, "values": {"unscreened_plasma_energy_of_free_electrons_eV": 5.36, "least_unscreened_plasma_energy_over_polarisations_eV": 5.06, "polarisation_of_plasmon_and_onset": "none, as they are those of the mean ε", "lowest_plasmon_eV": 15.49, "interband_onset_eV": null, "reflectance_percent": {"450 nm": 78, "550 nm": 75, "633 nm": 73, "650 nm": 72}, "permittivity_at_633_nm": {"ε1": -19, "ε2": 40}, "interband_ε2": {"0.5 eV": 28, "0.75 eV": 29, "1 eV": 49, "1.25 eV": 65, "1.5 eV": 52, "2 eV": 38, "3 eV": 9.2, "5 eV": 2.0}, "plasmonic_quality_−ε1/ε2_at_633_nm": 0.48, "colour_CIELAB": {"L*": 89, "a*": 0, "b*": -2, "C*": 2}, "sunlight_absorbed_by_an_opaque_piece_percent": 27, "daylight_through_a_10_nm_film_percent": 11, "width_of_hyperbolic_range_eV": 0.0, "absorption_of_a_small_sphere_in_water_um2_per_um3": {"400 to 700 nm": 7.6, "700 to 1350 nm": 2.6}, "mean_interband_ε2_from_800_to_2500_nm": 46}, "ground_state": {"method": "r²SCAN+rVV10", "program": "dft", "energy_above_hull_meV_per_atom": 76, "magnetic_order": "none"}, "notes_on_the_results": {"notes": ["The free electrons' plasma energy is 5.36 eV (5.6 at 51° from c, 5.5 along b and 5.1 at 32° from a). The mean ε₁ first rises through zero at 0.75 eV, but with an ε₂ of 36 that is too damped to count as a plasmon. The lowest zero that is sharp, or has little loss, is the plasmon at 15.49 eV.", "Up to 8 eV, the mean ε₂ of the transitions between bands has local peaks of 66 at 1.2 eV and 5.1 at 6.9 eV. It is already over 1 at 0.3 eV, the lowest energy that is looked at, so no onset is given. A clear window, in which it stays under 1 just above the plasmon, is looked for only where the plasmon lies under 5 eV.", "At 633 nm, depending on the polarisation, the reflectance runs from 71 to 75%, a contrast of 4 points.", "Between 0.5 and 5 eV, a small sphere of it in water absorbs with its most prominent peak at 4.68 eV, where its cross-section for each volume is 230 μm² per μm³ and ε is −3.2 + 2.1i for the polarisation that absorbs most. The sphere's plasmon needs ε₁ near −3.5 and a small ε₂.", "From 5.94 eV to 6.58 eV, ε₁ is negative for one polarisation and positive for another, and that is the widest of several such stretches. But to count as hyperbolic it has to be larger in size than ε₂ in both, and no such range is 0.05 eV wide. Within that stretch it comes nearest at 6.24 eV, where ε is −0.46 + 2.9i at 33° from a and 0.44 + 3.6i at 52° from c."]}, "run_times": {"this_property": ["r²SCAN+rVV10 single point with independent-particle optics (8 atoms, 250 k-points, 129 bands, k·p interpolation between the k-points): 64 s on 16 vCPUs (AMD EPYC)."]}}